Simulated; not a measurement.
{"formula": "La4Mn3TiO12", "space_group": "P-1", "property": "electric field gradients and quadrupole couplings", "method": {"name": "r²SCAN+U (U = 1.7 eV on Mn and 1.4 eV on Ti)", "program": "dft", "known_error": "In our tests on 74 crystals, none a known magnet or with a U, 83 quadrupole couplings lay typically 10% from the measured ones, but small ones can be far off, and in four salts with nearly degenerate d orbitals Fe's Mössbauer splittings were mostly 1.6 to 3 times too large."}, "notes": ["The gradients are for atoms at rest. Vzz is the tensor's principal value of largest size. A coupling is the size of eQVzz/h, for the isotope's tabulated quadrupole moment Q (Stone, IAEA, INDC(NDS)-0833, 2021). A site's number counts its element's sites in the structure's order.", "The gradients are those of the magnetic state, whose order, uneven filling of the orbitals or slight distortion can give a site a gradient or an asymmetry that the structure's symmetry forbids. Where it makes a site's atoms differ, the largest is given. An NQR line leaves out the hyperfine field of that order, which would split it.", "The remaining notes are on the crystal's structure and ground state.", "In our tests on oxides, the gap in r²SCAN with a U missed measured ones by 0.5 eV on average, and was about as often too wide as too narrow.", "r²SCAN+U can choose the wrong magnetic order, or give one to a crystal that really has none."], "caution": "Some of these results are doubtful; see the notes after them.", "structure": {"cell": {"a": 5.575, "b": 5.716, "c": 7.865, "alpha": 90.49, "beta": 90.17, "gamma": 89.68}, "sites": [["La", "2i", 0.0112, 0.5487, 0.7527], ["La", "2i", 0.4938, 0.0428, 0.7544], ["Mn", "1a", 0, 0, 0], ["Mn", "1b", 0, 0, 0.5], ["Mn", "1e", 0.5, 0.5, 0], ["Ti", "1h", 0.5, 0.5, 0.5], ["O", "2i", 0.0794, 0.0195, 0.2402], ["O", "2i", 0.2182, 0.3068, 0.5425], ["O", "2i", 0.2275, 0.3059, 0.9574], ["O", "2i", 0.282, 0.7997, 0.9577], ["O", "2i", 0.3074, 0.7824, 0.546], ["O", "2i", 0.4154, 0.5214, 0.2555]], "relaxed_in": "r²SCAN+U (U = 1.7 eV on Mn and 1.4 eV on Ti)", "starting_structure": "a guess, made by putting other elements into another crystal's structure, and relaxing or resizing it with learned potentials"}, "values": {"sites": {"La1": {"Vzz_1e21_V_per_m2": -11.1, "asymmetry": 0.58, "isotope": "139La", "quadrupole_coupling_size_MHz": 55.5, "highest_NQR_line_MHz": 11.5}, "La2": {"Vzz_1e21_V_per_m2": -11.3, "asymmetry": 0.61, "isotope": "139La", "quadrupole_coupling_size_MHz": 56.4, "highest_NQR_line_MHz": 11.6}, "Mn1": {"Vzz_1e21_V_per_m2": -0.52, "asymmetry": 0.89, "Vzz_axis": "towards a neighbouring O", "isotope": "55Mn", "quadrupole_coupling_size_MHz": 4.14, "highest_NQR_line_MHz": 1.11}, "Mn2": {"Vzz_1e21_V_per_m2": 0.84, "asymmetry": 0.99, "isotope": "55Mn", "quadrupole_coupling_size_MHz": 6.68, "highest_NQR_line_MHz": 1.77}, "Mn3": {"Vzz_1e21_V_per_m2": 1.65, "asymmetry": 0.45, "Vzz_axis": "towards a neighbouring O", "isotope": "55Mn", "quadrupole_coupling_size_MHz": 13.1, "highest_NQR_line_MHz": 3.8}, "Ti": {"Vzz_1e21_V_per_m2": 2.01, "asymmetry": 0.45, "isotope": "49Ti", "quadrupole_coupling_size_MHz": 12.0, "highest_NQR_line_MHz": 2.51}, "O1": {"Vzz_1e21_V_per_m2": 5.25, "asymmetry": 0.17, "isotope": "17O", "quadrupole_coupling_size_MHz": 3.25, "highest_NQR_line_MHz": 0.969}, "O2": {"Vzz_1e21_V_per_m2": -1.79, "asymmetry": 0.42, "isotope": "17O", "quadrupole_coupling_size_MHz": 1.11, "highest_NQR_line_MHz": 0.321}, "O3": {"Vzz_1e21_V_per_m2": 5.81, "asymmetry": 0.35, "isotope": "17O", "quadrupole_coupling_size_MHz": 3.59, "highest_NQR_line_MHz": 1.05}, "O4": {"Vzz_1e21_V_per_m2": 5.33, "asymmetry": 0.3, "isotope": "17O", "quadrupole_coupling_size_MHz": 3.3, "highest_NQR_line_MHz": 0.972}, "O5": {"Vzz_1e21_V_per_m2": -1.8, "asymmetry": 0.49, "isotope": "17O", "quadrupole_coupling_size_MHz": 1.12, "highest_NQR_line_MHz": 0.321}, "O6": {"Vzz_1e21_V_per_m2": 3.06, "asymmetry": 0.3, "isotope": "17O", "quadrupole_coupling_size_MHz": 1.9, "highest_NQR_line_MHz": 0.559}}}, "ground_state": {"method": "r²SCAN+U", "program": "dft", "energy_above_hull_meV_per_atom": 0, "magnetic_order": "ferromagnetic"}, "notes_on_the_results": {"notes": ["By Löwdin's projections, Mn1's d orbitals hold 5.07 electrons, and dxy + dx²−y² − (dxz + dyz)/2 − dz² is +0.15, with z along the axis of Vzz; Mn2's d orbitals hold 5.21 electrons, and dxy + dx²−y² − (dxz + dyz)/2 − dz² is −0.01, with z along the axis of Vzz; Mn3's d orbitals hold 5.07 electrons, and dxy + dx²−y² − (dxz + dyz)/2 − dz² is +0.30, with z along the axis of Vzz. These counts move charge from anions to cations, so they compare only between sites with like neighbours, and to about 0.03 electron. A positive imbalance makes Vzz more positive, but uneven p orbitals, which aren't counted, often outweigh it.", "Where the asymmetry is near 1, Vzz's sign and axis say little.", "The remaining notes are on the crystal's structure and ground state.", "The electrons with a U may settle in several states, and this is the lowest that a search found in this cell."]}, "run_times": {"this_property": ["r²SCAN+U single point with electric field gradients (20 atoms, 192 k-points, spin-polarised): 61 s on 16 vCPUs (AMD EPYC).", "r²SCAN+U single point (20 atoms, 192 k-points, spin-polarised): 79 s on 16 vCPUs (AMD EPYC).", "Together these used 37 vCPU-minutes."]}}